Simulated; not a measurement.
{"formula": "Sr2CaGe2N2", "space_group": "P2_1/m", "property": "orbital make-up of the electronic states", "method": {"name": "r²SCAN, with Löwdin's projections of the states", "program": "our DFT code", "known_error": "In our tests on 61 crystals, our DFT code and VASP agreed within 0.05 eV on a centre and 1 point on a share nine times in ten, but another choice of orbitals often changes a share by 10 to 60% of itself, and typically moves a centre by 0.1 eV, or by 0.3 for an early metal's d and 0.7 for a metal's p."}, "notes": ["Our DFT code projects the states on free atoms' orbitals, made orthogonal by Löwdin's method, and our own script averages over energy, so counts and shares are approximate.", "A shell's centre is the mean energy of the middle 80% of its filled states, over all its element's atoms, and its marks are the means around their 10% and 90% points. Its count includes its share of the bonds, so a formally empty shell has one too.", "What a shell has below the lowest energy that is counted, as in the 2s bands of N, O and F, is left out, so its count can be short.", "Energies are from the Fermi level, and states are counted down to −12 eV, or −17 for Ge 4s. A shell may have gaps between its marks, so its centre is a mean and needn't be a level. Weight in a distant band can pull a mark far out, and the centre too.", "Densities of states are of both spins, and are converged to about 5%, except beside narrow peaks and in dips. Those at the Fermi level are averaged over about 0.1 eV, so beside a steep edge they take in its tail.", "The rest of the states lies in shells that aren't named, such as most elements' outer s, or in no orbital, as between the atoms. Most metals' empty p shells aren't projected on, so their neighbours' counts and shares take in part of that weight.", "The empty d shells of Sr and Ca are projected on for the shares, and not for the counts.", "The d shells of Sr and Ca are wide enough to take in part of the neighbours' states, so their weight at the Fermi level can be too high."], "values": {"filled_shells": {"Ge 4s": {"electrons_per_atom": 1.5, "centre_eV": -8.02, "lower_mark_eV": -13.0, "upper_mark_eV": -3.7}, "Ge 4p": {"electrons_per_atom": 2.8, "centre_eV": -2.54, "lower_mark_eV": -5.6, "upper_mark_eV": -0.7}, "N 2p": {"electrons_per_atom": 4.6, "centre_eV": -2.62, "lower_mark_eV": -4.8, "upper_mark_eV": -1.3}}, "states_at_the_fermi_level_per_eV_per_atom": 0.14, "mean_states_per_eV_per_atom_in_ranges_from_the_fermi_level": {"−1.5 to 0 eV": 0.34, "−0.3 to 0 eV": 0.17, "0 to 0.3 eV": 0.14, "0 to 1.5 eV": 0.18}, "shares_at_the_fermi_level_percent": {"Ge 4p": 44, "Sr 4d": 28, "N 2p": 17, "Ca 3d": 6, "Ge 4s": 2, "the rest": 4}, "states_at_the_fermi_level_per_eV_per_atom_of_its_element": {"Sr 4d": 0.14, "Ca 3d": 0.059, "Ge 4s": 0.009, "Ge 4p": 0.22, "N 2p": 0.084}}, "structure": {"cell": {"a": 8.868, "b": 3.82, "c": 9.42, "beta": 110.7}, "sites": [["Sr", "2e", 0.1248, 0.25, 0.3508], ["Sr", "2e", 0.3184, 0.25, 0.946], ["Ca", "2e", 0.5109, 0.25, 0.6603], ["Ge", "2e", 0.7535, 0.25, 0.3504], ["Ge", "2e", 0.9156, 0.25, 0.9439], ["N", "2e", 0.5636, 0.25, 0.1802], ["N", "2e", 0.675, 0.25, 0.511]], "relaxed_in": "r²SCAN", "starting_structure": "a calculated one, made by putting other elements into a structure from the Materials Project or the Crystallography Open Database and relaxing it with the learned potential PET-OMat"}, "ground_state": {"method": "r²SCAN", "program": "our DFT code", "energy_above_hull_meV_per_atom": 22, "magnetic_order": "none"}, "notes_on_the_results": {"notes": ["Within 1.5 eV of the Fermi level the density of states, per eV and atom and averaged over about 0.1 eV, is highest (1.06) at the lower end of that range. Within 1.5 eV of the Fermi level it is lowest (0.11) at +1.10 eV."]}, "run_times": {"this_property": ["Our DFT code, r²SCAN single point with density of states, 2 runs (14 atoms, 180 k-points, 1,088-point k-mesh for the density of states): 41 to 60 s each on 16 vCPUs (AMD EPYC).", "Of these, the runs added for the analysis of the shells (methods run: r²SCAN) used 11 vCPU-minutes.", "Of these, the runs added for the analysis of the Fermi level (methods run: r²SCAN) used 16 vCPU-minutes.", "A calculation may also rest on runs that weren't added for it."]}}